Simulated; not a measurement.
{"formula": "SrGe3S4", "space_group": "Pm", "property": "spin–orbit splittings at the band edges", "method": {"name": "r²SCAN with spin–orbit coupling", "program": "dft", "known_error": "In our tests on 11 semiconductors with no atom heavier than tellurium, r²SCAN's split-off energies were typically 5% under the measured ones (in Carrier and Wei, arXiv:cond-mat/0403409), while its gaps are usually too narrow, and its spin splittings have had only one test against measurement (Sakano et al., arXiv:1205.3005)."}, "notes": ["The bands, and so the gap, were made self-consistent with spin–orbit coupling, with no atom moved.", "Coordinates of k are in the reciprocal axes of the conventional cell."], "values": {"r²SCAN_gap_without_the_coupling_eV": 0.93, "r²SCAN_gap_with_the_coupling_eV": 0.92, "valence_top_at": "near k = (0.46, 0, −0.21)", "conduction_bottom_at": "near k = (0.5, 0, −0.04)", "valence_spin_splitting_meV": 5, "conduction_spin_splitting_meV": 5, "conduction_spin_splitting_coefficient_α_eV_Å": 0.2}, "structure": {"cell": {"a": 4.3, "b": 3.817, "c": 10.921, "beta": 91.49}, "sites": [["Sr", "1a", 0, 0, 0], ["Ge", "1a", 0.1774, 0, 0.5161], ["Ge", "1b", 0.5338, 0.5, 0.7159], ["Ge", "1b", 0.7737, 0.5, 0.2359], ["S", "1a", 0.4273, 0, 0.2316], ["S", "1a", 0.9023, 0, 0.7154], ["S", "1b", 0.4946, 0.5, 0.9287], ["S", "1b", 0.8477, 0.5, 0.4481]], "relaxed_in": "r²SCAN", "starting_structure": "a calculated one from the Open Quantum Materials Database"}, "ground_state": {"method": "r²SCAN", "program": "dft", "energy_above_hull_meV_per_atom": 103, "magnetic_order": "none"}, "notes_on_the_results": {"notes": ["Without the coupling, neither edge is a threefold level that lies clear of the other bands, so no split-off energy is given.", "Spins at the valence edge: the band's two branches lie 4.8 meV apart. The edge lies 0.136 Å⁻¹ from the zone-boundary point k = (0.5, 0, 0), where time reversal makes them meet, and 28 meV higher than the band there. That is more than the splitting, so the edge has been moved by something else, and no linear coefficient describes it. Close to that point the band's branches part by 2αk, with α of 0.22 eV Å along [1 0 −3] and next to nothing across it, which doesn't count as the edge's.", "Spins at the conduction edge: the band's two branches lie 4.6 meV apart. The edge lies 0.024 Å⁻¹ from the zone-boundary point k = (0.5, 0, 0), where time reversal makes them meet, and under 1 meV lower than the band there. Near that point they part by 2αk, with a linear coefficient α of 0.20 eV Å along [0 1 0], 0.10 roughly along [1 0 −3], and next to nothing at right angles to both. The edge's offset is partly in a direction with less splitting, and parts the levels only as 0.011 Å⁻¹ would at the largest α. The spins turn the opposite way to k as k goes round the point, in Dresselhaus's pattern. Their component along any one axis makes up at most 81% of their squared length, with each direction of k weighted by its splitting squared. Rashba's pattern makes up 11% of the spins' squared length, with the same weights.", "The remaining notes are on the crystal's structure and ground state.", "At its size, the gap in r²SCAN is typically 20 to 40% too narrow, by our tests, and can be under half the real one."]}, "run_times": {"this_property": ["r²SCAN+SOC single point with band energies (8 atoms, 60 k-points, with a search for the band edges over many further k-points): 28 s on 16 vCPUs (AMD EPYC)."]}}